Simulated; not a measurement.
{"formula": "Cs3Sr(BO3)2", "space_group": "P-3m1", "property": "electric field gradients and quadrupole couplings", "method": {"name": "r²SCAN", "program": "dft", "known_error": "In our tests on 74 crystals, none a known magnet or with a U, 83 quadrupole couplings lay typically 10% from the measured ones, but small ones can be far off, and in four salts with nearly degenerate d orbitals Fe's Mössbauer splittings were mostly 1.6 to 3 times too large."}, "notes": ["The gradients are for atoms at rest. Vzz is the tensor's principal value of largest size. A coupling is the size of eQVzz/h, for the isotope's tabulated quadrupole moment Q (Stone, IAEA, INDC(NDS)-0833, 2021). A site's number counts its element's sites in the structure's order.", "The gradients are those of the magnetic state, whose order, uneven filling of the orbitals or slight distortion can give a site a gradient or an asymmetry that the structure's symmetry forbids. Where it makes a site's atoms differ, the largest is given. An NQR line leaves out the hyperfine field of that order, which would split it.", "The remaining notes are on the crystal's structure and ground state.", "r²SCAN can give a metal moments that are too large, or that the real one lacks, and can choose the wrong order."], "caution": "Some of these results are doubtful; see the notes after them.", "structure": {"cell": {"a": 6.01, "c": 7.444}, "sites": [["Cs", "1a", 0, 0, 0], ["Cs", "2d", "1/3", "2/3", 0.2594], ["Sr", "1b", 0, 0, 0.5], ["B", "2d", "1/3", "2/3", 0.6955], ["O", "6i", 0.2009, 0.7991, 0.694]], "relaxed_in": "r²SCAN", "starting_structure": "a calculated one from the Alexandria database"}, "values": {"sites": {"Cs1": {"Vzz_1e21_V_per_m2": -10.5, "asymmetry": 0.0, "isotope": "133Cs", "quadrupole_coupling_size_MHz": 0.872, "highest_NQR_line_MHz": 0.187}, "Cs2": {"Vzz_1e21_V_per_m2": 18.6, "asymmetry": 0.0, "isotope": "133Cs", "quadrupole_coupling_size_MHz": 1.54, "highest_NQR_line_MHz": 0.33}, "Sr": {"Vzz_1e21_V_per_m2": 3.71, "asymmetry": 0.0, "isotope": "87Sr", "quadrupole_coupling_size_MHz": 27.3, "highest_NQR_line_MHz": 4.56}, "B": {"Vzz_1e21_V_per_m2": 2.64, "asymmetry": 0.0, "Vzz_axis": "along c", "isotope": "11B", "quadrupole_coupling_size_MHz": 2.59, "highest_NQR_line_MHz": 1.3}, "O": {"Vzz_1e21_V_per_m2": 2.74, "asymmetry": 0.17, "isotope": "17O", "quadrupole_coupling_size_MHz": 1.69, "highest_NQR_line_MHz": 0.505}}}, "ground_state": {"method": "r²SCAN", "program": "dft", "energy_above_hull_meV_per_atom": 42, "magnetic_order": "ferromagnetic", "kind_of_order_is_decided_in_this_method": false}, "notes_on_the_results": {"notes": ["By Löwdin's projections, B's p orbital along the axis of Vzz holds 0.56 electrons, and the two across it 0.64 each on average. These counts move charge from anions to cations, so they compare only between sites with like neighbours, and to about 0.03 electron. In our tests an imbalance of under 0.2 electron followed the gradient poorly.", "At Cs1, Cs2, Sr and O, a coarser mesh of k-points may change the gradient by up to a quarter, or by 0.04 × 10²¹ V/m² where it is small.", "The remaining notes are on the crystal's structure and ground state.", "The magnetic order is undecided, since a rougher run with opposed spins, which are slight within the atomic spheres, ended near or below parallel spins and wasn't followed up.", "The ground state's Fermi level lies about 0.1 eV above a gap of about 0.4 eV, with 1 electron between them for every 12 atoms, and about 0.2 eV below a gap of about 3.3 eV, with 1 hole between them for every 12 atoms. The crystal's carriers and moments are those of holes in its anions' p bands. A functional without exact exchange spreads such holes too far, and so can a hybrid on the same symmetric structure. A real crystal would probably trap them, on single anions or in bonds between two, and not be a magnetic metal."]}, "run_times": {"this_property": ["r²SCAN single point with electric field gradients, 2 runs (12 atoms, spin-polarised): 14 s (448 k-points) and 53 s (972 k-points) on 16 vCPUs (Intel Xeon).", "r²SCAN single point (12 atoms, 448 k-points, spin-polarised): 42 s on 16 vCPUs (Intel Xeon).", "Together these used 29 vCPU-minutes."]}}